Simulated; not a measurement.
{"formula": "CdO", "space_group": "Fm-3m", "property": "relaxed structure and ground state", "method": {"name": "LAK", "program": "VASP 6.6.1", "in_general": "The crystal is relaxed with density functional theory in VASP, a plane-wave PAW code, using LAK, a meta-GGA functional, with spin. DFT starts from a learned potential's guess (PET-MAD or PET-OMat) where that lies near the starting structure, and from the starting structure too where the guess goes far. A few collinear magnetic orders are tried wherever a moment survives, and the relaxation keeps the starting symmetry unless such an order lowers it. All this is at 0 K, for perfectly ordered crystals, without zero-point energy, spin–orbit coupling, a Hubbard U or long-range dispersion forces. VASP gives the energies, forces and stresses, and our own optimiser moves the atoms and the cell, with the stress corrected for the finite cutoff."}, "structure": {"cell": {"a": 4.774}, "sites": [["Cd", "4a", 0, 0, 0], ["O", "4b", 0.5, 0.5, 0.5]], "relaxed_in": "LAK", "starting_structure": "a measured one from the Crystallography Open Database", "before_relaxation": {"space_group": "Fm-3m", "cell": {"a": 4.696}, "sites": [["Cd", "4a", 0, 0, 0], ["O", "4b", 0.5, 0.5, 0.5]]}}, "values": {"volume_Å3_per_atom": 13.6, "density_g_per_cm3": 7.84, "formation_energy_eV_per_atom": -1.357, "band_gap_eV": 0.25, "least_direct_gap_eV": 1.42, "magnetic_order": "none"}, "measured": ["Measured at an unlisted temperature: a = 4.696 Å (Zhang, Physics and Chemistry of Minerals, 1999; COD 9006671). The relaxed volume is 5.1% larger."], "notes_on_the_results": {"notes": ["Relaxed CdO: space group Fm-3m, 2 atoms in the primitive cell, 13.60 Å³ per atom, 7.84 g/cm³", "Neighbours: Cd has 6 O at 2.39 Å [CdO₆ octahedron]. O has 6 Cd at 2.39 Å. The shortest Cd–Cd distance is 3.38 Å.", "Formation energy: −1.357 eV per atom, from hcp Cd (space group P6_3/mmc) and O₂ molecules.", "Magnetism: no moments survive from a start with parallel spins.", "Band gap (LAK): 0.25 eV, indirect, from L to Γ. The least direct gap is 1.42 eV, at Γ."]}, "run_times": {"this_calculation": ["VASP, LAK single point, 3 runs (2 atoms): from 18 s (6×6×6 k-mesh, spin-polarised, light settings) to 20 s (12×12×12 k-mesh) on 4 vCPUs (AMD EPYC), summing to 56 s.", "The learned potential PET-OMat, finite-difference Hessian to precondition DFT's relaxation (2 atoms): 9 s on 4 vCPUs (AMD EPYC).", "VASP, LAK relaxation (2 atoms, 7×7×7 k-mesh, 3 steps): 34 s on 4 vCPUs (AMD EPYC).", "VASP, LAK single point with band energies (2 atoms, 9×9×9 k-mesh, bands at 151 k-points): 42 s on 4 vCPUs (AMD EPYC).", "Together these used 9.4 vCPU-minutes."]}}